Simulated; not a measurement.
{"formula": "Sn0.762Nb0.238Se2", "space_group": "P-3m1", "property": "random alloy", "of": {"alloy": "Sn1-xNbxSe2", "x": 0.238}, "method": {"name": "r²SCAN+rVV10 on a special quasirandom cell of 63 atoms, at 0 K and without the entropy of mixing; the gap is HSE06's without spin–orbit coupling, from that cell's highest filled level to its lowest empty one", "program": "The DFT code, and icet 4.0 for the arrangement", "known_error": "We have no test on such magnets, and in our tests on 44 magnetic insulators of 3d metals HSE06 missed the measured gap by 0.7 eV on average."}, "notes": ["The gap is that of one small arrangement, whose outermost levels may lie on a few atoms, so it can differ in a larger cell.", "Without a U, r²SCAN's gap in a compound with moments on an open d shell can be several times too narrow, or missing.", "HSE06 can hold up the moments of an open d shell, and open a false gap in a compound that is really a metal, or make a real gap far too wide.", "The distances are means over each shared site's 6 nearest atoms.", "The formation energy is relative to grey Sn, bcc Nb and trigonal Se."], "caution": "Some of these results are doubtful; see the notes after them.", "structure": {"cell": {"a": 3.815, "c": 6.187}, "sites": [[{"Sn": 0.762, "Nb": 0.238}, "1a", 0, 0, 0], ["Se", "2d", "1/3", "2/3", 0.2512]], "relaxed_in": "r²SCAN+rVV10", "starting_structure": "one between the relaxed SnSe2 and NbSe2, both begun in the structure of SnSe2, which is a measured one from the Crystallography Open Database"}, "values": {"band_gap_eV": 0.51, "mixing_energy_meV_per_atom": 29.4, "interaction_parameter_eV_per_shared_site": 0.485, "formation_energy_eV_per_atom": -0.538, "net_spin_moment_μB_per_atom": 0.02, "mean_sizes_of_spin_moments_in_atomic_spheres_μB": {"Nb": 0.14}, "density_g_per_cm3": 5.76, "volume_Å3_per_atom": 26.0, "volume_above_vegards_law_percent": 2.9, "mean_nearest_neighbour_distances_Å": {"Sn–Se": 2.73, "Nb–Se": 2.63}}, "ground_state": {"method": "r²SCAN+rVV10", "program": "dft", "energy_above_hull_meV_per_atom": 40}, "notes_on_the_results": {"notes": ["Among measured and predicted phases the hull is of SnSe2 (P-3m1) and NbSe2 (P6_3/mmc), and lies 11 meV per atom below the end members in this structure, from which the mixing energy is taken.", "Neither end member was found to have moments, and the cell was started with parallel spins on Nb. Another cell, which was started without spin, gave a mixing energy of 31.8 meV per atom, at x = 0.238. No other start was tried, so a lower state may exist.", "The structure is the supercell's average, in SnSe2's symmetry, and the atoms lie up to 0.38 Å from its sites. A learned potential took the relaxation's first steps, and DFT finished it."]}, "run_times": {"this_property": ["r²SCAN+rVV10 single point, 2 runs (3 atoms): 3 s (196 k-points) and 4 s (144 k-points, spin-polarised) on 4 vCPUs.", "r²SCAN+rVV10 relaxation, 2 runs (3 atoms): 6 s (144 k-points, 6 steps) and 9 s (576 k-points, 4 steps) on 4 vCPUs.", "r²SCAN+rVV10 single point with band energies, 3 runs (3 atoms, 320 k-points): from 4 s (bands at 36 k-points) to 5 s (bands at 62 k-points) on 4 vCPUs, summing to 14 s.", "r²SCAN+rVV10+SOC single point with band energies (3 atoms, 196 k-points, bands at 13 k-points): 6 s on 4 vCPUs (Intel Xeon 6975P-C).", "The learned potential PET-MAD, first guess at the structure, which DFT may not use (3 atoms): 12 s on 4 vCPUs (AMD EPYC).", "r²SCAN+rVV10 single point, 9 runs: from 5 s (3 atoms, 196 k-points, spin-polarised) to 39 s (3 atoms, 1,575 k-points) on 4 vCPUs (Intel Xeon), summing to 2.0 min.", "r²SCAN+rVV10 single point, 4 runs: from 8 s (6 atoms, 288 k-points, spin-polarised, light settings) to 10 min (63 atoms, 75 k-points, spin-polarised) on 16 vCPUs (Intel Xeon), summing to 16 min.", "r²SCAN+rVV10 relaxation, 7 runs: from 12 s (3 atoms, 648 k-points, spin-polarised, 7 steps) to 9.6 min (63 atoms, 36 k-points, spin-polarised, 5 steps) on 16 vCPUs (Intel Xeon), summing to 20 min.", "r²SCAN+rVV10 relaxation, 4 runs (3 atoms, spin-polarised): from 12 s (243 k-points, 4 steps) to 18 s (196 k-points, 8 steps) on 4 vCPUs (Intel Xeon), summing to 58 s.", "r²SCAN+rVV10 single point with band energies (3 atoms, 847 k-points, bands at 348 k-points): 12 s on 4 vCPUs (Intel Xeon).", "r²SCAN+rVV10 single point with band energies, 4 runs (63 atoms, 75 k-points, spin-polarised): from 14 min (bands at 45 k-points) to 27 min (bands at 71 k-points) on 16 vCPUs (Intel Xeon), summing to 81 min.", "The learned potential PET-OMat, relaxations of the shaken end members, with the choice of their supercell (63 atoms): 43 s on 4 vCPUs (AMD EPYC).", "icet and the learned potential PET-OMat, search for a special quasirandom structure, and its relaxation to start DFT from (63 atoms): 36 s on 4 vCPUs (AMD EPYC).", "r²SCAN+rVV10 relaxation, unconverged, 2 runs (63 atoms, 36 k-points, 6 steps): 12 min and 19 min (spin-polarised) on 16 vCPUs (Intel Xeon).", "HSE06 single point with band energies, 2 runs (63 atoms, 4 k-points, bands at 3 k-points, spin-polarised): 8.2 to 14 min each on 32 vCPUs (Intel Xeon).", "PBEsol+U single point, 6 runs (63 atoms, 4 k-points, spin-polarised): 35 to 61 s each on 16 vCPUs (Intel Xeon), summing to 4.8 min.", "PBEsol+U search for the lowest filling of the orbitals (63 atoms, 4 k-points, spin-polarised, light settings): 12 min on 32 vCPUs (Intel Xeon).", "Together these used 59 vCPU-hours.", "Of these, the runs added for a random alloy's supercell (methods run: r²SCAN+rVV10, a learned potential, HSE06, PBEsol+U) used 59 vCPU-hours.", "A calculation may also rest on runs that weren't added for it.", "Its runs, timed or not, include those on its pure end members."]}}